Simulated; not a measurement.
{"formula": "La8GaAl7O24", "space_group": "Pm-3m", "property": "electronic permittivity and Born charges", "method": {"name": "HSE06 perturbation theory, with the ions held, on the structure from r²SCAN", "program": "dft", "known_error": "In our tests of HSE06 on 19 crystals without moments, the electronic permittivity was typically 2% from the measured one, and at worst 35% too low."}, "notes": ["The indices and the reflectance, at normal incidence, hold well below the gap and above the vibrations, and the polarisability is by Clausius and Mossotti's relation.", "Tensors have x along a and y in the plane of a and b, and a Born tensor is that of the atom at its site's listed position, with a row for each direction of the field. An element's sites are numbered in the structure's order.", "The remaining notes are on the crystal's structure and ground state.", "The gap in r²SCAN is typically 20 to 30% too narrow, by our tests."], "caution": "Some of these results are doubtful; see the notes after them.", "structure": {"cell": {"a": 7.597}, "sites": [["La", "8g", 0.2506, 0.2506, 0.2506], ["Ga", "1a", 0, 0, 0], ["Al", "1b", 0.5, 0.5, 0.5], ["Al", "3c", 0, 0.5, 0.5], ["Al", "3d", 0.5, 0, 0], ["O", "6e", 0.2553, 0, 0], ["O", "6f", 0.2504, 0.5, 0.5], ["O", "12h", 0.2507, 0.5, 0]], "relaxed_in": "r²SCAN", "starting_structure": "a calculated one from the Materials Project"}, "values": {"electronic_permittivity": 4.25, "refractive_index": 2.06, "principal_refractive_indices": [2.061, 2.061, 2.061], "birefringence": 0.0, "reflectance_below_the_gap": 0.12, "electronic_polarisability_Å3_per_formula_unit": 54.4, "electronic_permittivity_tensor": [[4.25, 0, 0], [0, 4.25, 0], [0, 0, 4.25]], "born_charges_e": [{"site": "La", "mean": 4.41}, {"site": "Ga", "mean": 3.11}, {"site": "Al1", "mean": 2.94}, {"site": "Al2", "mean": 2.94}, {"site": "Al3", "mean": 2.98, "tensor": [[3.06, 0, 0], [0, 2.94, 0], [0, 0, 2.94]]}, {"site": "O1", "mean": -2.47, "tensor": [[-2.59, 0, 0], [0, -2.4, 0], [0, 0, -2.4]]}, {"site": "O2", "mean": -2.46, "tensor": [[-2.47, 0, 0], [0, -2.45, 0], [0, 0, -2.45]]}, {"site": "O3", "mean": -2.46, "tensor": [[-2.47, 0, 0], [0, -2.47, 0], [0, 0, -2.46]]}]}, "ground_state": {"method": "r²SCAN", "program": "dft", "energy_above_hull_meV_per_atom": 8, "magnetic_order": "none"}, "notes_on_the_results": {"notes": ["The structure's stability wasn't tested in HSE06. In r²SCAN a vibration at Γ is imaginary, at 126i cm⁻¹."]}, "run_times": {"this_property": ["HSE06 single point (40 atoms, 2×2×2 k-mesh): 15 s on 16 vCPUs (AMD EPYC).", "HSE06 DFPT permittivity and Born charges with their ground state (40 atoms, 2×2×2 k-mesh, further k-points of its own for the field's response): 81 s on 16 vCPUs (AMD EPYC).", "Together these used 26 vCPU-minutes."]}}